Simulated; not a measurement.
{"material": "amorphous Sn₆₀Mg₂₉Zn₁₁ oxide", "family": "amorphous oxide semiconductors", "design": {"base": "Sn", "second": "Zn", "second_percent": 11, "third": "Mg", "third_percent": 29, "fourth": null, "fourth_percent": 0}, "nominal_atomic_percent": {"Mg": 11.15, "O": 61.54, "Sn": 23.08, "Zn": 4.23}, "method": "One cell of this glass, which learned potentials quenched from the melt and DFT then relaxed. One cell's values scatter about the glass's. Springs kept the hot anions from pairing. So fast a quench leaves more disorder than a real glass has, and the composition may really crystallise or unmix. VASP then calculated the cells in r²SCAN+rVV10 at one k-point, without spin. A cell counts as relaxed if no force is over 0.15 eV/Å. A learned potential proposes how the ions follow a strain or a field, and directions in which it slides are pinned. That can leave one cell's modulus a fifth too high. The moduli are Voigt's averages, an upper bound. Neighbours are counted within 1.32 times the cation's usual distance to its three nearest anions, and their means are over the cations. The mean bond length averages each kind of bond's median. The formation energy is from the elements' crystals and molecules, whose runs had their own cutoff and k-meshes, with no correction. The electrons' responses are plain r²SCAN's. The spectrum is of independent electrons on a finer mesh, with the empty bands raised by HSE06's shift. Tauc's line is fitted where α is 30,000 to 200,000 per cm, and no gap is given where it ends well below the cells' lowest transitions. The index is at 633 nm, from ε∞ in a finite field, with that spectrum's dispersion.", "check_against_measurements": {"summary": "Against measurements on dense films and bulk glasses of oxides and oxynitrides, this method's mean error, and its root-mean-square error in a change, were: density 1% low and 5% (45 cases); Young's modulus 18% low and 21% (29 cases); index 1% high and 3% (34 cases); dielectric constant κ 3% low and 37% (76 cases); Tauc gap 13% low and 23% (31 cases, and 1 with no value). Over amorphous materials of all sorts, they were 1% high and 2% for 50 bond lengths, and 1% high and 13% for 53 coordination numbers. No formation energy or thermal conductivity was compared.", "properties": {"density": {"bar": "met", "least_change_taken_as_resolved": "12%"}, "Young's modulus": {"bar": "missed, with an error in a change of 21% (23% among films), against a bar of 11% and 64% for predicting no change", "least_change_taken_as_resolved": "26%"}, "refractive index": {"bar": "missed, with an error in a change of 4.1% among films, against a bar of 3.5% and 19% for predicting no change", "least_change_taken_as_resolved": "7%"}, "dielectric constant κ": {"bar": "missed, with an error in a change of 37% (45% among films), against a bar of 15% and 90% for predicting no change", "least_change_taken_as_resolved": "57%"}, "mean bond length": {"bar": "missed, with an error in a change of 2.7% among films, against a bar of 2% and 22% for predicting no change", "least_change_taken_as_resolved": "4%"}, "mean coordination number": {"bar": "missed, with an error in a change of 13% (15% among films), against a bar of 10% and 69% for predicting no change", "least_change_taken_as_resolved": "17%"}}}, "atoms_in_the_cell": {"Mg": 12, "O": 62, "Sn": 23, "Zn": 4}, "density_g_per_cm3": 5.66, "youngs_modulus_gpa": 121.335, "mean_coordination": 5.385, "mean_bond_length_angstrom": 2.051, "formation_energy_ev_per_atom": -2.024, "bulk_modulus_gpa": 110.362, "shear_modulus_gpa": 46.073, "failures": [], "structure_from_the_learned_potential": {"cubic_cell_side_angstrom": 10.806, "positions_angstrom": {"Mg": [[4.508, 6.077, 2.672], [1.591, 6.16, 4.312], [9.601, 6.402, 10.446], [2.867, 1.852, 10.11], [6.429, 0.996, 3.594], [10.65, 0.243, 6.817], [8.237, 0.057, 8.83], [9.115, 8.149, 7.606], [5.993, 0.037, 0.209], [1.252, 9.229, 4.631], [3.684, 9.864, 8.357], [5.104, 3.267, 5.63]], "O": [[6.078, 4.848, 1.937], [8.686, 7.78, 5.598], [1.53, 1.997, 3.269], [1.959, 8.541, 10.651], [8.711, 6.511, 1.496], [0.507, 6.28, 0.842], [6.067, 4.879, 4.922], [9.151, 1.126, 10.461], [5.374, 1.204, 6.329], [1.988, 3.591, 9.73], [3.322, 2.423, 4.995], [4.447, 9.527, 6.611], [5.528, 5.603, 8.87], [1.84, 9.86, 2.492], [10.35, 10.006, 5.173], [6.973, 10.3, 4.778], [8.549, 9.058, 2.574], [7.576, 3.825, 10.185], [10.369, 2.425, 5.114], [3.561, 6.142, 4.448], [3.147, 1.625, 1.247], [1.542, 5.11, 7.64], [0.385, 3.102, 1.147], [5.414, 2.767, 3.483], [0.429, 4.817, 3.471], [6.514, 0.871, 9.306], [10.404, 9.299, 0.614], [6.852, 3.197, 7.223], [4.127, 3.491, 7.349], [4.523, 9.629, 0.798], [7.487, 9.464, 0.154], [10.161, 0.921, 2.303], [4.491, 0.294, 3.516], [1.3, 0.596, 10.436], [7.582, 6.881, 10.086], [3.133, 4.461, 2.055], [3.814, 0.908, 8.785], [1.853, 9.161, 8.163], [5.385, 6.735, 0.63], [10.524, 7.286, 8.785], [0.794, 1.926, 7.534], [5.812, 7.944, 2.862], [7.061, 0.782, 1.761], [10.13, 4.421, 9.894], [7.924, 6.285, 7.555], [3.129, 7.506, 1.94], [5.814, 7.305, 6.398], [9.445, 3.926, 7.307], [7.724, 2.38, 4.418], [1.584, 7.521, 5.832], [3.413, 6.783, 7.671], [2.982, 5.934, 10.271], [4.827, 8.517, 9.219], [8.778, 3.474, 2.161], [0.439, 7.608, 3.418], [8.66, 0.769, 7.005], [4.702, 3.43, 9.986], [9.975, 9.919, 8.359], [8.473, 5.337, 4.198], [1.855, 0.123, 5.722], [3.311, 8.958, 4.456], [7.385, 9.122, 7.933]], "Sn": [[3.787, 0.271, 5.43], [3.891, 7.554, 5.814], [7.358, 6.255, 5.61], [1.291, 0.781, 1.633], [10.516, 2.974, 3.205], [8.767, 10.632, 1.267], [0.369, 3.658, 8.319], [4.181, 9.243, 2.703], [1.413, 7.183, 7.768], [6.388, 7.443, 8.499], [1.686, 4.691, 0.657], [5.973, 4.874, 10.744], [8.567, 2.505, 6.193], [9.226, 3.018, 0.252], [3.548, 4.869, 8.607], [5.363, 2.105, 8.302], [3.824, 7.799, 10.78], [3.5, 2.635, 2.943], [7.198, 7.77, 1.268], [1.07, 8.117, 1.625], [0.594, 9.688, 9.663], [7.124, 3.997, 3.37], [8.665, 9.409, 4.496]], "Zn": [[6.439, 10.22, 6.631], [9.835, 6.157, 3.002], [1.481, 2.099, 5.637], [7.858, 4.509, 8.348]]}}, "structure_relaxed_by_dft": {"cubic_cell_side_angstrom": 10.784, "positions_angstrom": {"Mg": [[4.497, 6.061, 2.684], [1.58, 6.132, 4.325], [9.576, 6.386, 10.435], [2.869, 1.85, 10.083], [6.411, 0.994, 3.582], [10.629, 0.254, 6.799], [8.22, 0.054, 8.809], [9.109, 8.137, 7.589], [5.969, 0.048, 0.198], [1.249, 9.207, 4.633], [3.681, 9.844, 8.336], [5.082, 3.289, 5.613]], "O": [[6.058, 4.834, 1.937], [8.671, 7.769, 5.578], [1.531, 1.988, 3.259], [1.946, 8.512, 10.628], [8.675, 6.482, 1.508], [0.495, 6.26, 0.852], [6.053, 4.885, 4.898], [9.141, 1.122, 10.427], [5.376, 1.214, 6.309], [1.98, 3.581, 9.709], [3.31, 2.431, 4.992], [4.449, 9.505, 6.594], [5.525, 5.588, 8.853], [1.845, 9.842, 2.482], [10.332, 9.992, 5.164], [6.959, 10.282, 4.754], [8.521, 9.039, 2.56], [7.559, 3.825, 10.174], [10.346, 2.417, 5.109], [3.55, 6.103, 4.458], [3.156, 1.614, 1.237], [1.533, 5.103, 7.621], [0.388, 3.084, 1.139], [5.405, 2.76, 3.485], [0.436, 4.791, 3.47], [6.511, 0.881, 9.287], [10.38, 9.286, 0.619], [6.834, 3.212, 7.196], [4.108, 3.489, 7.327], [4.512, 9.605, 0.795], [7.458, 9.455, 0.147], [10.137, 0.916, 2.302], [4.467, 0.3, 3.513], [1.3, 0.593, 10.406], [7.588, 6.888, 10.06], [3.132, 4.447, 2.051], [3.813, 0.907, 8.752], [1.856, 9.14, 8.144], [5.377, 6.718, 0.622], [10.511, 7.289, 8.789], [0.795, 1.918, 7.528], [5.791, 7.927, 2.862], [7.045, 0.796, 1.747], [10.108, 4.419, 9.879], [7.931, 6.276, 7.54], [3.116, 7.482, 1.938], [5.811, 7.281, 6.384], [9.43, 3.92, 7.298], [7.717, 2.366, 4.396], [1.563, 7.503, 5.826], [3.414, 6.763, 7.653], [2.97, 5.92, 10.248], [4.819, 8.499, 9.196], [8.761, 3.467, 2.153], [0.433, 7.595, 3.425], [8.631, 0.765, 6.983], [4.68, 3.415, 9.966], [9.955, 9.904, 8.334], [8.483, 5.295, 4.214], [1.844, 0.126, 5.714], [3.292, 8.925, 4.45], [7.38, 9.112, 7.914]], "Sn": [[3.777, 0.281, 5.434], [3.892, 7.534, 5.803], [7.359, 6.235, 5.603], [1.289, 0.78, 1.621], [10.489, 2.954, 3.2], [8.746, 10.611, 1.259], [0.368, 3.651, 8.307], [4.158, 9.225, 2.699], [1.416, 7.168, 7.761], [6.383, 7.433, 8.481], [1.683, 4.676, 0.661], [5.945, 4.849, 10.727], [8.541, 2.508, 6.179], [9.206, 3.01, 0.25], [3.544, 4.862, 8.589], [5.359, 2.106, 8.272], [3.813, 7.781, 10.756], [3.496, 2.62, 2.937], [7.177, 7.755, 1.258], [1.061, 8.099, 1.626], [0.59, 9.663, 9.641], [7.115, 3.988, 3.359], [8.654, 9.395, 4.478]], "Zn": [[6.439, 10.213, 6.612], [9.818, 6.14, 3.002], [1.477, 2.11, 5.631], [7.841, 4.508, 8.342]]}}, "run_times": ["melt and quench on the learned potential PET-MAD-S 1.6 (with VASP's single points, to correct its pressure), 6 runs (99 to 101 atoms): 2,488 to 3,752 s each on 16 vCPUs (AMD EPYC, Intel Xeon).", "r²SCAN+rVV10 relaxation in VASP, 6 runs (99 to 101 atoms): 449 to 1,253 s each on 16 vCPUs (AMD EPYC, Intel Xeon).", "r²SCAN response to a field in VASP, 4 runs (99 to 101 atoms): 1,290 to 3,148 s each on 16 vCPUs (AMD EPYC, Intel Xeon).", "r²SCAN+rVV10 force constants in VASP, 4 runs (99 to 101 atoms): 1,195 to 1,509 s each on 16 vCPUs (AMD EPYC, Intel Xeon).", "r²SCAN+rVV10 elastic constants in VASP, 6 runs (99 to 101 atoms): 2,130 to 3,460 s each on 16 vCPUs (AMD EPYC, Intel Xeon).", "HSE06 levels in VASP, 4 runs (99 to 101 atoms): 190 to 547 s each on 16 vCPUs (AMD EPYC).", "r²SCAN optical spectrum in VASP, 4 runs (99 to 101 atoms): 1,359 to 2,634 s each on 16 vCPUs (AMD EPYC, Intel Xeon)."]}